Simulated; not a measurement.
{"formula": "Na2MgSi5O12", "space_group": "P2/c", "property": "point defect", "of": {"defect": "Li on Mg's site"}, "method": {"name": "HSE06 supercell at one k-point, with the atoms held where r²SCAN left them after a search in PBEsol, and corrected for its size", "program": "VASP 6.6.1, with our DFT code for the band gap and the permittivities, and pydefect 0.10.1 for the correction", "known_error": "Only two deep acceptors' levels were checked, which were 0.06 and 0.13 eV deeper than measured; it binds localised holes less deeply than our study in r²SCAN, by up to 2 eV in the widest gaps."}, "notes": ["Charges from +1 to −1 were calculated, in a supercell of 120 atoms whose images lie 10.1 Å apart. There, at one mean-value k-point, away from Γ, VASP relaxed eleven defect structures with PBEsol, and then, with r²SCAN, the best at each charge that the defect held. A relaxation stops, often at its first step in the second functional, once it is predicted to gain under 4 meV more in the first or 8 meV in the second, and that gain is counted. One that runs out of steps may have up to 50 meV left. The size correction (after Kumagai and Oba) uses a static permittivity of 6.5 to 7.7 by axis.", "Each charge's spin was chosen at a k-point that splits degenerate levels, and in PBEsol unless another came close there, so a higher one may be the true one. Only the nearest neighbours are listed, so longer bonds may be left out.", "The remaining notes are on the crystal's structure and ground state.", "The gap in r²SCAN is typically 20 to 30% too narrow, by our tests."], "caution": "Some of these results are doubtful; see the notes after them.", "values": {"host_band_gap_eV": 7.0, "stable_charges": null, "transition_levels": [{"charges": "+1/0", "above_valence_band_eV": null, "below_conduction_band_eV": null}, {"charges": "0/-1", "above_valence_band_eV": 1.33, "below_conduction_band_eV": 5.67}]}, "structure": {"cell": {"a": 5.272, "b": 8.629, "c": 9.236, "beta": 104.62}, "sites": [["Na", "2e", 0, 0.052, 0.25], ["Na", "2f", 0.5, 0.4571, 0.25], ["Mg", "2e", 0, 0.6553, 0.25], ["Si", "2f", 0.5, 0.8469, 0.25], ["Si", "4g", 0.1989, 0.3351, 0.4628], ["Si", "4g", 0.3182, 0.1515, 0.0448], ["O", "4g", 0.0854, 0.2472, 0.0924], ["O", "4g", 0.1929, 0.4942, 0.9018], ["O", "4g", 0.2606, 0.1558, 0.8621], ["O", "4g", 0.3004, 0.307, 0.6439], ["O", "4g", 0.3168, 0.0151, 0.6243], ["O", "4g", 0.3994, 0.2336, 0.3872]], "relaxed_in": "r²SCAN", "starting_structure": "a measured one from the Crystallography Open Database"}, "ground_state": {"method": "r²SCAN", "program": "our DFT code", "energy_above_hull_meV_per_atom": 13, "magnetic_order": "none"}, "notes_on_the_results": {"notes": ["VASP then ran HSE06 on three of the defect's structures and on the perfect cell, with the atoms held. Those are the states that were stable in r²SCAN or might become so, and the hybrid hasn't tested any other charge. The valence-band top is the perfect cell's highest level, moved by r²SCAN's step from its k-point to the true top, and the gap of 7.0 eV is HSE06's by our DFT code.", "The study in r²SCAN has these doubts. At a charge of +1 the second hole comes out 2.14 eV less deep than the first, but from plain r²SCAN, which tends to spread such carriers. So that charge may well lie lower, and its energy and levels aren't settled. By this method a hole also traps itself in the perfect crystal, by 1.27 eV, so no more than the rest of its depth binds it to the defect. The hybrid ran only on its structures, so a level beside a charge of +1 isn't settled here either.", "As the Fermi level rises through the gap, the defect's charge seems to go from +1 to 0, then −1. (+1/0) isn't settled, and came out 0.65 eV above the valence-band top and 6.35 eV below the conduction-band bottom. (0/−1) lies 1.33 eV above the valence-band top and 5.67 eV below the conduction-band bottom.", "Counting from the valence-band top, the study from r²SCAN's energies, in the same gap, has (+1/0) unsettled at 0.06 eV; (0/−1) at 2.20 eV. That study's energy at a charge of 0 isn't plain r²SCAN's, whose self-interaction tends to spread a carrier. The trapped hole's energy is taken from its orbital, as calculated in the same structure without that carrier. Not all of that study's levels are settled.", "At a charge of −1, it has 6 O at 1.97 to 2.33 Å, where Mg had 6 O at 1.99 to 2.21 Å. At a charge of 0, with one unpaired electron and 93% of the atoms' spin on two O, it has 6 O at 1.92 to 2.33 Å, where Mg had 6 O at 1.99 to 2.21 Å. At a charge of +1, with two unpaired electrons and 92% of the atoms' spin on four O, it has 6 O at 2.04 to 2.22 Å, where Mg had 6 O at 1.99 to 2.21 Å.", "With self-interaction taken out, the study in r²SCAN traps a hole 2.20 eV from the valence-band top, at a charge of 0. Methods can differ by half an eV or more on such a carrier, even on one structure.", "HSE06 often makes so wide a gap too narrow, by a few tenths of an eV or, in the widest, by over 2 eV, so levels may lie further from one edge or both than is given, and one just inside the true gap may be missed."]}, "run_times": {"this_property": ["Our DFT code, r²SCAN single point (40 atoms, 24 k-points): 16 s on 4 vCPUs (AMD EPYC).", "Our DFT code, HSE06 single point with band energies (40 atoms, 16 k-points, bands at 1 k-point): 2.4 min on 16 vCPUs (Intel Xeon).", "Our DFT code, r²SCAN single point with band energies (40 atoms, 54 k-points, bands at 4 k-points): 10 s on 16 vCPUs (Intel Xeon).", "Our DFT code, r²SCAN DFPT Γ-point phonons, permittivity and Born charges with their ground state (40 atoms, 24 k-points, further k-points of its own for the field's response): 1.7 min on 16 vCPUs (AMD EPYC).", "pydefect, finite-size charge corrections, 19 runs: 2 to 5 s each on 4 vCPUs, summing to 67 s.", "Its runs, timed or not, include those on the perfect crystal, and the semilocal search for the defect's structures."]}}